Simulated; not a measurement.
{"formula": "Zr4Ni3Rh", "space_group": "Pmm2", "property": "optical response and colour of a metal", "method": {"name": "r²SCAN", "program": "dft", "known_error": "In our tests on 21 metals, its reflectance near 633 nm missed the measured one by 4 percentage points in the median, but by 19 to 28 in copper, TiN and AuAl₂, and in an earlier test by 38 in VN."}, "notes": ["The spectrum is that of independent particles, without local fields or spin–orbit coupling. The free electrons' damping isn't calculated, but taken as 0.1 eV. The transitions between bands are smeared by 0.1 eV, and their lifetimes, which would smooth peaks and dips, are left out.", "A reflectance is a flat surface's at normal incidence, and the colour is that of its mirror reflection in daylight. They and ε are means over polarisations. The film is free-standing and has that mean ε, and the sunlight is AM1.5G. The sphere is far smaller than the wavelength, and a value for a range is a mean over photon energy.", "The lowest plasmon is taken as the first energy at which ε₁ rises through zero with an ε₂ under 2, or under 5 if that zero is sharp. The strongest peak of energy loss can lie far higher. Over 8 eV ε₁ often grazes zero, so the plasmon can be many eV wide, and another zero could have counted. Its energy hasn't been tested against measurement."], "values": {"unscreened_plasma_energy_of_free_electrons_eV": 3.43, "least_unscreened_plasma_energy_over_polarisations_eV": 3.08, "polarisation_of_plasmon_and_onset": "along a", "lowest_plasmon_eV": 14.41, "interband_onset_eV": null, "reflectance_percent": {"450 nm": 50, "550 nm": 54, "633 nm": 56, "650 nm": 57}, "permittivity_at_633_nm": {"ε1": -1.2, "ε2": 22}, "interband_ε2": {"0.5 eV": 85, "0.75 eV": 57, "1 eV": 42, "1.25 eV": 31, "1.5 eV": 28, "2 eV": 21, "3 eV": 17, "5 eV": 10}, "plasmonic_quality_−ε1/ε2_at_633_nm": 0.06, "colour_CIELAB": {"L*": 78, "a*": 0, "b*": 4, "C*": 4}, "sunlight_absorbed_by_an_opaque_piece_percent": 41, "daylight_through_a_10_nm_film_percent": 22, "width_of_hyperbolic_range_eV": 0.0, "absorption_of_a_small_sphere_in_water_um2_per_um3": {"400 to 700 nm": 13, "700 to 1350 nm": 4.8}, "mean_interband_ε2_from_800_to_2500_nm": 45}, "structure": {"cell": {"a": 3.305, "b": 4.094, "c": 10.041}, "sites": [["Zr", "1a", 0, 0, 0], ["Zr", "1b", 0, 0.5, 0.285], ["Zr", "1c", 0.5, 0, 0.503], ["Zr", "1d", 0.5, 0.5, 0.7767], ["Ni", "1a", 0, 0, 0.7217], ["Ni", "1b", 0, 0.5, 0.5585], ["Ni", "1c", 0.5, 0, 0.2344], ["Rh", "1d", 0.5, 0.5, 0.0536]], "relaxed_in": "r²SCAN", "starting_structure": "a calculated one from the Alexandria database"}, "ground_state": {"method": "r²SCAN", "program": "dft", "energy_above_hull_meV_per_atom": 11, "magnetic_order": "none"}, "notes_on_the_results": {"notes": ["The free electrons' plasma energy is 3.43 eV (3.7 along a, 3.5 along b and 3.1 along c). The plasmon is given for light polarised along a, where the crystal conducts best. That polarisation's ε₁ first rises through zero at 2.83 eV, but with an ε₂ of 16 that is too damped to count as a plasmon. The lowest zero that is sharp, or has little loss, is the plasmon at 14.41 eV.", "For light polarised along a, the ε₂ of the transitions between bands is already over 1 at 0.3 eV, the lowest energy that is looked at, so no onset is given. A clear window, in which it stays under 1 just above the plasmon, is looked for only where the plasmon lies under 5 eV.", "At 633 nm, by axis, ε is −8.7 + 23i along a, 3.4 + 22i along b and 1.6 + 19i along c. Depending on the polarisation, it reflects 64% along a, 53% along b and 52% along c, a contrast of 12 points.", "The absorption of a small sphere of it in water has no strong, clear peak between 0.5 and 5 eV, but rises to 49 μm² per μm³ by 5 eV. The sphere's plasmon needs ε₁ near −3.5 and a small ε₂.", "From 1.40 eV to 2.83 eV, ε₁ is negative for one polarisation and positive for another, and that is the widest of several such stretches. But to count as hyperbolic it has to be larger in size than ε₂ in both, and no such range is 0.05 eV wide. Within that stretch it comes nearest at 1.76 eV, where ε is −7.4 + 30i along a, 4.4 + 23i along b and 0.46 + 21i along c."]}, "run_times": {"this_property": ["r²SCAN single point with independent-particle optics (8 atoms, 432 k-points, 216-point k-mesh for the optics, 143 bands, k·p interpolation between the k-points): 1.9 min on 4 vCPUs (AMD EPYC)."]}}